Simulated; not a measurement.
{"material": "amorphous SiO₂/largely crystalline HfO₂ with an oxide layer of 50% Ce and 50% Dy", "family": "dipole layers between amorphous silica and largely crystalline hafnia", "design": {"dopant": "Ce", "codopant": "Dy", "share": 50}, "added_cations_1e14_per_cm2": {"Ce": 3.63, "Dy": 3.63}, "method": "Learned potentials made this structure. NEP89 quenched the two films, and PET-MAD relaxed them, and then, with every mass set to 25 u, melted the middle of the stack at 5000 K, held it at 3200 K for 4.5 ps, cooled it to 1400 K in 9 ps and then to 100 K, and relaxed it. r²SCAN in our DFT code at 500 eV (PAW, Γ point, dipole correction) then relaxed it for up to 12 steps, towards 0.12 eV/Å. Atoms tagged 0 stayed where the potentials put them, and those tagged 2 moved as one body. The undoped stacks' and crystalline oxides' values were calculated beforehand in our DFT code, with the same PAW files. A threshold shift is the vacuum step of a blank, which is the same stack with a layer of HfO₂, less this stack's. The learned potential is poor for open 4f shells, so it melted Y in place of Dy, and only the DFT relaxation tells the two apart. There Dy is trivalent, with its 4f electrons held in the core, so their levels are left out of the gap.", "check_against_measurements": "This method missed its check: for six elements, differences between mean shifts were 0.32 V off, where 0.25 was allowed and predicting no change gives 0.44. That supports a large change's direction, and not its size. The other quantities are unchecked. No measured shift was compared for Ce. Measured with Dy alone, in other stacks: about −0.25 V from a 1 nm cap, of which an unknown share reached the interface (Van Elshocht et al., Journal of Vacuum Science and Technology B 27, 209, 2009).", "limits": "There is no silicon channel, gate metal or fixed charge, and the layer was put at the interface by hand. The potentials have no explicit long-range electrostatics. PET-MAD's energies favour large dipoles more than r²SCAN's do, so it probably exaggerates differences between layers. The slab's free faces can set its gap. The melt's height is fixed by an assumed volume for each oxide, which the added thickness mostly repeats.", "note": "This is one small glass. Its step scatters from glass to glass by 0.6 to 1.2 V, depending on the layer, so only the mean of many is a prediction. A state's shares are as our DFT code divides it among the atoms, and another division would give other shares.", "caution": "Some of these results are doubtful; see the notes after them.", "zero_of_the_shifts": "The blank only adds HfO₂ to HfO₂, which should shift nothing, yet its vacuum step lies 0.26 ± 0.05 V from that of the stack with no layer, for an unknown cause. So the zero of these shifts is unsure by about that much, and those from the blank were mostly more negative than the measured ones.", "threshold_shift_of_all_cells_V": {"mean": -0.493, "standard_error": 0.064, "cells": 121, "mean_from_the_stack_with_no_layer": -0.224}, "r2SCAN": {"vacuum_step_hafnia_less_silica_eV": -0.69, "slab_gap_eV": 1.282, "highest_filled_state_shares": {"O": 0.94, "Si": 0.0, "Hf": 0.04, "Ce": 0.01, "Dy": 0.0}, "lowest_empty_state_shares": {"O": 0.04, "Si": 0.0, "Hf": 0.0, "Ce": 0.96, "Dy": 0.0}, "threshold_shift_V": -1.012, "largest_force_left_eV_per_angstrom": 0.076, "dopants": {"Ce": {"effective_coordination_number": 5.56, "oxygen_bond_angstrom": 2.269, "share_of_its_oxygens_on_Si": 0.26, "share_of_its_oxygens_on_Hf": 0.68}, "Dy": {"effective_coordination_number": 5.58, "oxygen_bond_angstrom": 2.285, "share_of_its_oxygens_on_Si": 0.48, "share_of_its_oxygens_on_Hf": 0.52}}, "Si_O_Si_bridges": 43, "oxygens_on_one_Si": 10, "O_O_bonds": 0}, "structure_from_the_learned_potentials": {"cell_angstrom": [10.5, 10.5, 29.0], "elements": "O O O O O Si Si Si Si O Si Si O O O O O O O O Si Si O O Si Si O O O O Si O O Si Si O O Si O O Si Si Si Si O Si O O O O O O Si Si O O O Si O O O O O Si O O O O O Si O O Hf O Hf Hf Hf Hf O O O O O O O O O O O Hf O O O O O O O O O O O O O O Hf Hf Hf O O O O O Hf Hf Hf O O O O O Hf Hf Hf Hf Hf Hf O Hf O Hf Hf O O O O O Hf Hf O O Hf O O O O Ce Ce O O O O O O O Dy O Dy Ce O O Dy O O Ce O Dy", "tags": "0110100111100100111001010110001111000011111110111000011100000000001110012211112111212112212221211212122112122121212112121221222211221111212221121111111111111111111111", "positions_angstrom": [[1.5, 6.109, 8.54], [2.307, 3.839, 10.946], [0.816, 9.201, 12.146], [9.453, 1.032, 5.213], [0.907, 6.526, 12.446], [4.208, 8.184, 6.218], [9.647, 2.476, 6.008], [8.287, 6.869, 13.558], [0.11, 7.778, 11.814], [4.06, 9.434, 10.681], [8.152, 4.54, 9.372], [3.072, 6.487, 8.407], [7.533, 4.379, 7.91], [8.625, 2.205, 15.39], [8.498, 3.562, 5.595], [2.8, 2.696, 7.532], [2.176, 1.437, 9.803], [1.901, 1.882, 15.028], [6.264, 10.371, 13.324], [9.347, 2.106, 7.571], [7.524, 4.675, 6.323], [2.27, 2.746, 13.74], [7.769, 8.031, 7.652], [1.445, 2.058, 17.887], [6.704, 9.218, 7.682], [0.003, 6.619, 8.878], [6.966, 5.353, 10.106], [3.265, 4.152, 5.448], [8.193, 6.123, 5.939], [9.105, 8.671, 5.412], [1.68, 2.387, 11.024], [8.236, 1.27, 12.038], [9.156, 0.632, 9.714], [6.636, 1.047, 12.316], [9.963, 10.041, 5.725], [0.976, 9.902, 5.205], [5.645, 8.907, 6.497], [2.952, 1.328, 8.397], [5.926, 0.814, 10.852], [2.153, 1.67, 12.477], [6.356, 5.88, 11.469], [4.221, 7.869, 11.07], [9.078, 1.853, 10.785], [5.335, 3.797, 13.33], [9.542, 5.362, 9.256], [2.338, 2.895, 5.976], [9.154, 7.818, 12.582], [3.525, 6.804, 10.002], [6.17, 2.517, 12.876], [3.351, 7.867, 7.572], [0.69, 3.065, 5.844], [9.98, 10.101, 7.347], [4.397, 5.188, 6.086], [5.114, 10.364, 9.844], [5.976, 9.207, 9.116], [5.15, 4.895, 12.063], [5.934, 4.643, 5.883], [2.359, 10.478, 5.82], [3.961, 5.355, 7.655], [3.424, 9.337, 5.398], [2.252, 0.192, 7.452], [2.692, 1.472, 5.226], [4.458, 0.77, 8.661], [8.807, 7.499, 6.545], [10.143, 7.243, 7.408], [4.354, 6.725, 5.471], [10.473, 7.608, 10.17], [8.322, 3.14, 10.146], [0.065, 2.305, 11.157], [9.003, 0.622, 8.128], [7.481, 0.161, 7.699], [3.666, 7.66, 12.571], [3.974, 5.052, 23.366], [5.124, 3.302, 23.791], [8.906, 8.543, 19.802], [5.623, 8.543, 19.742], [7.536, 5.17, 19.44], [0.267, 8.703, 16.758], [10.374, 3.311, 23.795], [0.978, 8.126, 14.915], [3.971, 3.134, 19.892], [1.362, 3.421, 20.146], [2.682, 3.309, 23.742], [2.697, 5.076, 17.984], [5.445, 5.053, 21.977], [3.99, 7.202, 19.751], [9.196, 6.4, 19.558], [5.444, 8.554, 21.974], [10.371, 10.31, 23.79], [7.113, 7.657, 16.615], [7.929, 10.309, 23.74], [7.971, 8.558, 21.783], [5.445, 1.556, 21.972], [6.643, 6.818, 20.256], [2.679, 10.306, 23.737], [10.362, 4.049, 16.391], [5.944, 4.613, 14.559], [2.723, 1.561, 21.782], [9.183, 10.437, 20.076], [2.722, 8.56, 21.778], [9.408, 1.227, 17.761], [5.121, 10.305, 23.787], [5.119, 6.803, 23.789], [9.052, 3.74, 19.016], [5.484, 2.745, 18.572], [1.31, 10.311, 22.264], [2.458, 1.8, 19.537], [7.972, 5.057, 21.785], [10.37, 6.807, 23.791], [0.17, 8.61, 18.837], [7.928, 6.811, 23.74], [5.893, 9.707, 16.316], [6.563, 3.305, 22.265], [8.44, 1.687, 19.531], [1.313, 3.311, 22.266], [1.809, 10.395, 20.125], [4.139, 9.482, 18.85], [7.974, 1.56, 21.784], [6.44, 10.213, 20.292], [7.931, 3.308, 23.742], [3.546, 5.227, 19.756], [3.972, 8.554, 23.363], [9.222, 8.558, 23.368], [3.998, 10.165, 16.972], [6.559, 6.805, 22.266], [9.225, 5.057, 23.369], [2.678, 6.81, 23.733], [3.977, 1.555, 23.366], [1.548, 6.629, 20.076], [0.227, 2.007, 16.417], [6.56, 10.306, 22.265], [0.194, 8.56, 21.978], [2.235, 9.11, 17.386], [6.844, 3.238, 20.099], [0.377, 6.649, 17.031], [8.758, 8.876, 16.44], [9.226, 1.56, 23.369], [2.265, 8.541, 19.424], [0.195, 1.564, 21.978], [2.723, 5.055, 21.78], [1.308, 6.809, 22.262], [7.504, 5.845, 12.572], [7.575, 5.815, 17.334], [0.194, 5.059, 21.976], [7.277, 8.481, 18.494], [7.951, 4.108, 15.802], [0.361, 5.095, 18.719], [3.994, 1.434, 17.908], [7.213, 7.695, 14.46], [2.93, 5.722, 14.853], [6.928, 1.327, 18.281], [6.011, 3.417, 16.772], [1.31, 4.016, 13.567], [5.784, 7.378, 11.244], [4.479, 5.229, 16.401], [3.792, 3.369, 13.638], [5.177, 8.682, 14.175], [0.863, 5.8, 15.061], [9.067, 5.885, 14.592], [3.501, 9.867, 14.969], [2.728, 5.417, 12.354], [0.21, 0.037, 15.65], [5.373, 4.942, 18.737], [1.558, 10.012, 13.962], [5.201, 7.225, 16.194], [7.827, 0.427, 16.447]]}, "structure_after_r2SCAN": {"cell_angstrom": [10.5, 10.5, 29.0], "elements": "O O O O O Si Si Si Si O Si Si O O O O O O O O Si Si O O Si Si O O O O Si O O Si Si O O Si O O Si Si Si Si O Si O O O O O O Si Si O O O Si O O O O O Si O O O O O Si O O Hf O Hf Hf Hf Hf O O O O O O O O O O O Hf O O O O O O O O O O O O O O Hf Hf Hf O O O O O Hf Hf Hf O O O O O Hf Hf Hf Hf Hf Hf O Hf O Hf Hf O O O O O Hf Hf O O Hf O O O O Ce Ce O O O O O O O Dy O Dy Ce O O Dy O O Ce O Dy", "tags": "0110100111100100111001010110001111000011111110111000011100000000001110012211112111212112212221211212122112122121212112121221222211221111212221121111111111111111111111", "positions_angstrom": [[1.5, 6.109, 8.54], [2.346, 3.863, 10.86], [0.848, 9.24, 11.989], [9.453, 1.032, 5.213], [0.898, 6.558, 12.358], [4.208, 8.184, 6.218], [9.647, 2.476, 6.008], [8.274, 6.941, 13.446], [0.112, 7.82, 11.731], [4.057, 9.471, 10.675], [8.148, 4.565, 9.363], [3.072, 6.487, 8.407], [7.533, 4.379, 7.91], [8.596, 2.258, 15.198], [8.498, 3.562, 5.595], [2.8, 2.696, 7.532], [2.158, 1.431, 9.785], [1.908, 1.959, 14.964], [6.308, 10.469, 13.359], [9.347, 2.106, 7.571], [7.524, 4.675, 6.323], [2.283, 2.803, 13.67], [7.769, 8.031, 7.652], [1.34, 2.196, 17.764], [6.704, 9.218, 7.682], [0.001, 6.61, 8.861], [6.954, 5.428, 10.019], [3.265, 4.152, 5.448], [8.193, 6.123, 5.939], [9.105, 8.671, 5.412], [1.685, 2.431, 10.969], [8.267, 1.317, 12.033], [9.162, 0.658, 9.713], [6.667, 1.098, 12.3], [9.963, 10.041, 5.725], [0.976, 9.902, 5.205], [5.645, 8.907, 6.497], [2.952, 1.328, 8.397], [5.964, 0.812, 10.841], [2.164, 1.717, 12.419], [6.359, 5.94, 11.391], [4.215, 7.902, 11.04], [9.086, 1.896, 10.766], [5.338, 3.866, 13.223], [9.556, 5.346, 9.245], [2.338, 2.895, 5.976], [9.17, 7.902, 12.512], [3.53, 6.816, 9.99], [6.18, 2.586, 12.789], [3.351, 7.867, 7.572], [0.69, 3.065, 5.844], [9.98, 10.101, 7.347], [4.397, 5.188, 6.086], [5.13, 10.378, 9.838], [5.973, 9.207, 9.112], [5.15, 4.944, 11.949], [5.934, 4.643, 5.883], [2.359, 10.478, 5.82], [3.961, 5.355, 7.655], [3.424, 9.337, 5.398], [2.252, 0.192, 7.452], [2.692, 1.472, 5.226], [4.458, 0.77, 8.661], [8.807, 7.499, 6.545], [10.143, 7.243, 7.408], [4.354, 6.725, 5.471], [10.431, 7.635, 10.106], [8.29, 3.172, 10.151], [0.07, 2.379, 11.113], [9.003, 0.622, 8.128], [7.481, 0.161, 7.699], [3.655, 7.681, 12.529], [3.972, 5.131, 23.17], [5.122, 3.38, 23.595], [8.906, 8.592, 19.63], [5.618, 8.637, 19.551], [7.496, 5.222, 19.274], [0.243, 8.76, 16.6], [10.372, 3.39, 23.599], [0.965, 8.201, 14.75], [3.942, 3.215, 19.702], [1.376, 3.546, 19.962], [2.68, 3.388, 23.546], [2.683, 5.145, 17.773], [5.443, 5.132, 21.781], [3.994, 7.273, 19.549], [9.185, 6.436, 19.35], [5.442, 8.633, 21.778], [10.369, 10.389, 23.594], [7.112, 7.71, 16.464], [7.927, 10.387, 23.544], [7.969, 8.637, 21.587], [5.443, 1.635, 21.776], [6.655, 6.906, 20.053], [2.677, 10.385, 23.541], [10.292, 4.108, 16.214], [5.949, 4.723, 14.418], [2.721, 1.64, 21.586], [9.154, 10.487, 19.872], [2.72, 8.639, 21.582], [9.338, 1.261, 17.557], [5.119, 10.384, 23.591], [5.117, 6.882, 23.593], [9.004, 3.775, 18.828], [5.438, 2.819, 18.37], [1.308, 10.39, 22.068], [2.432, 1.882, 19.356], [7.97, 5.136, 21.589], [10.368, 6.886, 23.595], [0.167, 8.659, 18.663], [7.926, 6.89, 23.544], [5.839, 9.751, 16.168], [6.561, 3.384, 22.069], [8.352, 1.71, 19.333], [1.311, 3.39, 22.07], [1.798, 10.471, 19.923], [4.123, 9.567, 18.667], [7.972, 1.639, 21.588], [6.427, 10.32, 20.085], [7.929, 3.387, 23.546], [3.506, 5.308, 19.568], [3.97, 8.633, 23.167], [9.22, 8.637, 23.172], [3.954, 10.25, 16.796], [6.557, 6.884, 22.07], [9.223, 5.136, 23.173], [2.676, 6.889, 23.537], [3.975, 1.633, 23.17], [1.553, 6.675, 19.872], [0.174, 2.071, 16.263], [6.558, 10.385, 22.069], [0.192, 8.639, 21.782], [2.218, 9.175, 17.196], [6.799, 3.282, 19.901], [0.33, 6.713, 16.847], [8.74, 8.936, 16.242], [9.224, 1.639, 23.173], [2.268, 8.613, 19.24], [0.193, 1.642, 21.782], [2.721, 5.134, 21.584], [1.306, 6.888, 22.066], [7.54, 5.889, 12.454], [7.556, 5.864, 17.16], [0.192, 5.138, 21.78], [7.281, 8.565, 18.31], [7.931, 4.158, 15.65], [0.324, 5.125, 18.549], [3.925, 1.526, 17.715], [7.186, 7.765, 14.314], [2.928, 5.787, 14.673], [6.861, 1.394, 18.036], [5.99, 3.505, 16.582], [1.316, 4.059, 13.455], [5.784, 7.442, 11.213], [4.454, 5.311, 16.25], [3.803, 3.43, 13.56], [5.154, 8.73, 14.08], [0.848, 5.871, 14.908], [9.045, 5.975, 14.497], [3.469, 9.948, 14.794], [2.74, 5.462, 12.269], [0.192, 0.101, 15.489], [5.354, 5.01, 18.56], [1.519, 10.077, 13.817], [5.191, 7.297, 16.022], [7.772, 0.465, 16.223]]}, "notes_on_the_results": {"known_limit": "Where our DFT code holds a lanthanide's 4f shell in the core, it uses pslibrary's PAW files with an added f projector. That projector was set by agreement with VASP, so a repeat in VASP isn't wholly independent. "}, "run_times": ["melt and quench of 2 cells with the learned potential PET-MAD, 64 runs (166 atoms): 2,069 to 6,482 s each on 4 vCPUs (AMD EPYC, Intel Xeon).", "r²SCAN relaxation in our DFT code, 128 runs (166 atoms): 449 to 12,205 s each on 16 vCPUs (AMD EPYC, Intel Xeon).", "HSE06 single point in our DFT code, 3 runs (166 atoms): 586 to 864 s each on 16 vCPUs (AMD EPYC, Intel Xeon)."]}